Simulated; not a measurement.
{"formula": "Na2PbPuI8", "space_group": "P2/m", "property": "magnetic ordering temperature, exchange couplings and magnons", "method": {"name": "r²SCAN+U (U = 1 eV on Pu) fit to collinear orders' energies, with a classical Monte Carlo", "program": "The DFT code and UppASD 6.0.2", "known_error": "Our tests had too few crystals with such spins to give its error."}, "notes": ["The couplings are from the energies of collinear orders, with the relaxed crystal held. 12 runs were made, in cells of up to 24 atoms. The k-meshes have 24 to 27 points.", "The Curie–Weiss temperature is much rougher than an ordering temperature, and can have the wrong sign where couplings compete.", "With the same couplings, quantum spins S would have mean-field and Curie–Weiss temperatures (S + 1)/S times as large as these classical ones.", "With a U the couplings and magnons may still be too strong. Classical spins order too low, which can hide that in the temperature.", "The remaining notes are on the crystal's structure and ground state.", "The ground state's band edges weren't searched for again with spin–orbit coupling, so its gap with that may be too wide. The ground state's two gaps alone don't show whether spin–orbit coupling has inverted the bands.", "Without spin–orbit coupling, the gap in r²SCAN+U of a compound of Pb, Bi or Po can be far wider than the real one, as it is in PbTe and Bi₂Te₃.", "With spin–orbit coupling a gap in r²SCAN+U is usually too narrow, unless the bands are inverted, so it needn't be nearer the real one than the gap without.", "r²SCAN+U can choose the wrong magnetic order, or give one to a crystal that really has none."], "caution": "Some of these results are doubtful; see the notes after them.", "structure": {"cell": {"a": 7.33, "b": 9.273, "c": 7.589, "beta": 92.85}, "sites": [["Na", "2i", 0, 0.243, 0], ["Pb", "1g", 0.5, 0, 0.5], ["Pu", "1h", 0.5, 0.5, 0.5], ["I", "2m", 0.2466, 0, 0.1522], ["I", "2n", 0.2495, 0.5, 0.1729], ["I", "4o", 0.262, 0.2683, 0.6511]], "relaxed_in": "r²SCAN+U (U = 1 eV on Pu)", "starting_structure": "a calculated one from the Alexandria database"}, "values": {"neel_temperature_K": null}, "ground_state": {"method": "r²SCAN+U", "program": "dft", "energy_above_hull_meV_per_atom": 73, "magnetic_order": "antiferromagnetic"}, "notes_on_the_results": {"notes": ["The fit is too poor for any of the figures below to be given as a value. Such a misfit comes from couplings of more than two spins, from orbitals that are filled differently in different orders, or from longer couplings than could be fitted.", "They are fitted to E = −Σ J e·e over pairs of unit vectors, so a positive J favours parallel spins. There are 3 couplings, out to 9.3 Å, which take in those of longer bonds. Of the couplings, 2 are too small to tell from none, and taken as none. The fit misses the energies by 0.14 meV per spin, where those energies span 2.2 meV per spin. The spins are Pu 4.0 μB, by the orders' net moments. Spin–orbit coupling is left out, and the functional describes the f moments of Pu badly, so what follows may be far from the truth.", "The chief couplings in meV, each with the first atom's number of such neighbours and how their spins lie: Pu–Pu −0.96 (2 at 7.59 Å, opposed).", "All of one atom's couplings add up to: Pu +1.92 meV. In such a sum each counts as positive where it favours this order. In the model, parallel spins lie 1.9 meV per spin above this order, with the structure held.", "In the model this order is stable against every small turn, so no spiral, canting or other order lies lower.", "In a classical Monte Carlo (UppASD) it orders at 0.25 K, against 7.4 K in mean field. Its couplings of over a twentieth of the strongest join the spins only into chains. The Monte Carlo's figure then rests on what little holds the order together, and on the shape of the sample that was simulated, so it isn't given as a value. Whether and where the real crystal orders would also depend on quantum fluctuations and on the anisotropy, which is left out. The Curie–Weiss temperature is −7.4 K for these classical spins.", "Magnons, by UppASD's linear spin-wave theory without anisotropy: their band is 0.96 meV wide, and long waves travel at 1.1 km/s in the fastest direction. The long waves' speed in the slowest direction couldn't be settled.", "The remaining notes are on the crystal's structure and ground state.", "The ground state's moments on plutonium are the spins alone, without the orbital moments that spin–orbit coupling brings. The real moments on plutonium, and their order, may be quite different, or they may vanish."]}, "run_times": {"this_property": ["r²SCAN+U single point, 12 runs (24 atoms, spin-polarised): from 33 s to 1.7 min (both of those: 24 k-points) on 16 vCPUs (AMD EPYC), summing to 12 min.", "UppASD, classical Heisenberg Monte Carlo temperature scan with the model's ground state and spin waves (2 spins and 2 couplings per cell, supercells of some thousands of spins): 24 s on 16 vCPUs (AMD EPYC).", "Together these used 3.3 vCPU-hours."]}}